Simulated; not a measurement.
{"formula": "ZrTaCr", "space_group": "Imma", "property": "relaxed structure and formation energy", "method": {"name": "r²SCAN", "program": "dft", "known_error": "On magnetic metals in our tests, it missed measured formation enthalpies by 0.08 eV per atom and volumes by 2% on average. Its competing phases and elements may have used any of our builds. Put on one zero, their energies agreed within 0.13 meV per atom in nine of ten, but about one magnetic run in fifty ended in another state."}, "notes": ["A learned potential took the relaxation's first steps, and DFT finished it. No distortion of lower symmetry was looked for, except any that an order of spins or orbitals brings, so the crystal may be unstable against one.", "The values with spin–orbit coupling rest on a further run, with no atom moved and the spins started along c. All the others leave it out.", "The hull is built from a list of measured and predicted phases of these elements, in the same method. Most of those were relaxed by a learned potential and then loosely by DFT, which in a few left the potential's cell as it was.", "In our tests the cohesive energies of 22 transition metals missed by 0.4 eV per atom on average, and a compound carries its elements' errors in proportion.", "The states at the Fermi level are averaged over about 0.1 eV.", "The formation energy is relative to ω-Zr (lower in r²SCAN than its usual form), bcc Ta and antiferromagnetic bcc Cr.", "Our list of phases has no other structure of this formula, so none was compared.", "r²SCAN puts the magnetic metals Cr, Fe and Co too low in energy beside many of their compounds, so one that has been made can seem unstable, most of all where that element is among its competing phases. In our tests, the formation energies of CoSb, Co₂P, Zr₂Co, HfCo₂, FeGe, FeSi and Cr₃Si lay about 0.1 to 0.2 eV per atom above measured ones, but those of Pt's alloys with Cr or Fe (CrPt₃, FePt, FePt₃ and Fe₃Pt) lay about as far below.", "r²SCAN can give a metal moments that are too large, or that the real one lacks, and can choose the wrong order."], "structure": {"cell": {"a": 5.283, "b": 5.545, "c": 7.52}, "sites": [["Zr", "4e", 0, 0.25, 0.6252], ["Ta", "4a", 0, 0, 0], ["Cr", "4c", 0.25, 0.25, 0.25]], "relaxed_in": "r²SCAN", "before_relaxation": {"source": "a guess, made by putting other elements into a known structure and scaling its cell", "space_group": "Imma", "cell": {"a": 5.293, "b": 5.34, "c": 7.477}, "sites": [["Zr", "4e", 0, 0.25, 0.6251], ["Ta", "4a", 0, 0, 0], ["Cr", "4c", 0.25, 0.25, 0.25]]}}, "values": {"formation_energy_eV_per_atom": 0.078, "energy_above_hull_meV_per_atom": 81, "cohesive_energy_eV_per_atom": 5.63, "band_gap_eV": 0.0, "states_at_fermi_level_per_eV_per_atom": 1.06, "unenhanced_sommerfeld_coefficient_mJ_per_K2_per_mol_of_atoms": 2.51, "density_g_per_cm3": 9.77, "volume_Å3_per_atom": 18.36, "magnetic_order": "antiferromagnetic", "kind_of_order_is_decided_in_this_method": true, "net_moment_μB_per_formula_unit": 0.0, "formation_energy_with_spin_orbit_eV_per_atom": 0.072, "band_gap_with_spin_orbit_eV": 0.0, "states_at_fermi_level_with_spin_orbit_per_eV_per_atom": 1.04, "dimensions_of_bonding": 3, "is_polar": false, "nearest_neighbours_Å": {"Cr–Cr": 2.64, "Ta–Cr": 2.68, "Zr–Cr": 3.12}, "neighbours": {"Zr": "6 Cr (2 at 3.12 and 4 at 3.21 Å), 6 Ta (4 at 3.13 and 2 at 3.14 Å) and 4 Zr (2 at 3.24 and 2 at 3.35 Å)", "Ta": "4 Cr at 2.68 Å, 2 Ta at 2.77 Å and 6 Zr (4 at 3.13 and 2 at 3.14 Å) [icosahedron]", "Cr": "2 Cr at 2.64 Å, 4 Ta at 2.68 Å and 6 Zr (2 at 3.12 and 4 at 3.21 Å) [icosahedron]"}, "lowest_mixture_of_other_formulas": [{"formula": "Ta", "space_group": "P-42_1m", "share_of_atoms": 0.333, "formation_energy_eV_per_atom": -0.01, "lies_below_the_elements_reference": true, "structure_is_from": "the Materials Project"}, {"formula": "Cr", "share_of_atoms": 0.333}, {"formula": "Zr", "share_of_atoms": 0.333}], "energy_above_that_mixture_meV_per_atom": 81}, "run_times": {"relaxation_and_ground_state": ["The learned potential PET-OMat, first guess at the structure, which DFT may not use (6 atoms): 7 s on 4 vCPUs (Intel Xeon).", "r²SCAN single point, 10 runs (6 atoms): from 8 s (75 k-points, spin-polarised) to 20 s (8×8×8 k-mesh, spin-polarised, light settings) on 4 vCPUs (AMD EPYC), summing to 2.6 min.", "r²SCAN single point, 21 runs (spin-polarised): from 8 s (12 atoms, 200 k-points, light settings) to 45 s (12 atoms, 256 k-points, light settings) on 16 vCPUs (AMD EPYC), summing to 7.5 min.", "r²SCAN relaxation, 9 runs (spin-polarised): from 8 s (6 atoms, 7×7×7 k-mesh, 2 steps) to 69 s (12 atoms, 192 k-points, 8 steps) on 16 vCPUs (AMD EPYC), summing to 4.1 min.", "r²SCAN single point (12 atoms, 200 k-points, spin-polarised, light settings): 97 s on 16 vCPUs (AMD EPYC).", "r²SCAN single point, 5 runs (6 atoms, spin-polarised, light settings): from 24 s (400 k-points) to 34 s (7×7×7 k-mesh) on 4 vCPUs (AMD EPYC), summing to 2.5 min.", "r²SCAN single point with band energies (6 atoms, 800 k-points, bands at 552 k-points, spin-polarised): 25 s on 16 vCPUs (AMD EPYC).", "r²SCAN single point with density of states (6 atoms, 192 k-points, 1,536-point k-mesh for the density of states, spin-polarised): 19 s on 16 vCPUs (AMD EPYC).", "r²SCAN+SOC single point with density of states (6 atoms, 192 k-points, 1,536-point k-mesh for the density of states): 30 s on 16 vCPUs (AMD EPYC).", "Together these used 4.2 vCPU-hours."]}}